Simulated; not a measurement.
{"formula": "U3Pt3Sn4", "space_group": "I-43d", "property": "orbital make-up of the electronic states", "method": {"name": "r²SCAN, with Löwdin's projections of the states", "program": "our DFT code", "known_error": "In our tests on 61 crystals, our DFT code and VASP agreed within 0.05 eV on a centre and 1 point on a share nine times in ten, but another choice of orbitals often changes a share by 10 to 60% of itself, and typically moves a centre by 0.1 eV, or by 0.3 for an early metal's d and 0.7 for a metal's p."}, "notes": ["Our DFT code projects the states on free atoms' orbitals, made orthogonal by Löwdin's method, and our own script averages over energy, so counts and shares are approximate.", "A shell's centre is the mean energy of the middle 80% of its filled states, over all its element's atoms, and its marks are the means around their 10% and 90% points. Its count includes its share of the bonds, so a formally empty shell has one too.", "Energies are from the Fermi level, and states are counted down to −12 eV, or −17 for U 6d, Sn 5s and Sn 5p. A shell may have gaps between its marks, so its centre is a mean and needn't be a level. Weight in a distant band can pull a mark far out, and the centre too.", "In reality the 5f states of U are much changed by spin–orbit coupling and by correlation, which are left out, so their figures are only a rough guide.", "Densities of states are of both spins, and are converged to about 5%, except beside narrow peaks and in dips. Those at the Fermi level are averaged over about 0.1 eV, so beside a steep edge they take in its tail.", "The rest of the states lies in shells that aren't named, such as most elements' outer s, or in no orbital, as between the atoms. Most metals' empty p shells aren't projected on, so their neighbours' counts and shares take in part of that weight.", "The d shell of U is wide enough to take in part of the neighbours' states, so its weight in the filled states and at the Fermi level can be too high.", "These states are calculated without spin–orbit coupling, which would split Pt 5d and Sn 5p.", "The remaining notes are on the crystal's structure and ground state.", "A partly filled 5f shell has several states in r²SCAN, and a calculation can end in one that is up to 0.1 eV per atom above the lowest, with another gap and another ranking of the magnetic orders. In our tests, r²SCAN's volumes for metals with moments on uranium ran from 4% too small to 7% too large.", "DFT can miss strong correlation in the 5f bands of uranium, so the real states at the Fermi level may be quite different.", "r²SCAN can give a metal moments that are too large, or that the real one lacks, and can choose the wrong order."], "caution": "The crystal's structure or ground state is in some doubt; see the notes after the results.", "structure": {"cell": {"a": 9.802}, "sites": [["U", "12a", 0.375, 0, 0.25], ["Pt", "12b", 0.875, 0, 0.25], ["Sn", "16c", 0.0848, 0.0848, 0.0848]], "relaxed_in": "r²SCAN", "starting_structure": "a calculated one from the Materials Project"}, "values": {"filled_shells": {"U 6d": {"electrons_per_atom": 2.7, "centre_eV": -2.76, "lower_mark_eV": -7.2, "upper_mark_eV": -0.3}, "U 5f": {"electrons_per_atom": 2.9, "centre_eV": -0.67, "lower_mark_eV": -2.5, "upper_mark_eV": -0.2}, "Pt 5d": {"electrons_per_atom": 8.8, "centre_eV": -3.81, "lower_mark_eV": -5.0, "upper_mark_eV": -2.3}, "Sn 5s": {"electrons_per_atom": 1.3, "centre_eV": -7.38, "lower_mark_eV": -9.0, "upper_mark_eV": -2.4}, "Sn 5p": {"electrons_per_atom": 2.5, "centre_eV": -2.67, "lower_mark_eV": -5.5, "upper_mark_eV": -0.4}}, "states_at_the_fermi_level_per_eV_per_atom": 0.97, "mean_states_per_eV_per_atom_in_ranges_from_the_fermi_level": {"−1.5 to 0 eV": 1.13, "−0.3 to 0 eV": 1.25, "0 to 0.3 eV": 0.88, "0 to 1.5 eV": 1.08}, "shares_at_the_fermi_level_percent": {"U 5f": 45, "Sn 5p": 20, "U 6d": 20, "Pt 5d": 9, "Sn 5s": 1, "the rest": 4}, "states_at_the_fermi_level_per_eV_per_atom_of_its_element": {"U 6d": 0.65, "U 5f": 1.45, "Pt 5d": 0.29, "Sn 5s": 0.035, "Sn 5p": 0.5}}, "ground_state": {"method": "r²SCAN", "program": "our DFT code", "energy_above_hull_meV_per_atom": 16, "magnetic_order": "antiferromagnetic"}, "notes_on_the_results": {"notes": ["Within 1.5 eV of the Fermi level the density of states, per eV and atom and averaged over about 0.1 eV, is highest (2.29) at +1.20 eV. It stays above half of that from +0.98 to +1.38 eV. Within 1.5 eV of the Fermi level it is lowest (0.44) at −1.20 eV.", "The remaining notes are on the crystal's structure and ground state.", "The ground state's moments on uranium are the spins alone, without the orbital moments that spin–orbit coupling brings. The real moments on uranium, and their order, may be quite different, and in many such metals they vanish.", "A distortion to a lower symmetry strains the crystal by up to 0.2% and shifts atoms by up to 0.02 Å, which is averaged out in the structure that is given."]}, "run_times": {"this_property": ["Our DFT code, r²SCAN single point with density of states, with its SCF unconverged (20 atoms, 5×5×5 k-mesh, 10×10×10 k-mesh for the density of states, spin-polarised): 18 min on 16 vCPUs (AMD EPYC).", "Our DFT code, r²SCAN single point with density of states (20 atoms, 5×5×5 k-mesh, 10×10×10 k-mesh for the density of states, spin-polarised): 52 min on 32 vCPUs (Intel Xeon).", "Together these used 33 vCPU-hours."]}}